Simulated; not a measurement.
{"formula": "Ba4GeI4", "space_group": "C2/m", "property": "relaxed structure and formation energy", "method": {"name": "r²SCAN+rVV10", "program": "our DFT code"}, "notes": ["A learned potential took the relaxation's first steps, and DFT finished it. No distortion of lower symmetry was looked for, except any that an order of spins or orbitals brings, so the crystal may be unstable against one.", "The values with spin–orbit coupling rest on a further run, with no atom moved. All the others leave it out. In our tests on six compounds, our DFT code and VASP differed by 0.01 eV per atom on average in the coupling's effect on the formation energy.", "The hull is built from a list of measured and predicted phases of these elements, in the same method. Most of those were relaxed by a learned potential and then loosely by DFT, which in a few left the potential's cell as it was.", "A label such as Ba1 counts that element's sites, in the structure's order.", "The formation energy is relative to bcc Ba, diamond Ge and solid I₂.", "Our list of phases has no other structure of this formula, so none was compared."], "caution": "Some of these results are doubtful; see the notes after them.", "structure": {"cell": {"a": 16.605, "b": 4.936, "c": 11.666, "beta": 118.39}, "sites": [["Ba", "4i", 0.1804, 0, 0.2781], ["Ba", "4i", 0.4176, 0, 0.1007], ["Ge", "2a", 0, 0, 0], ["I", "4i", 0.202, 0, 0.8028], ["I", "4i", 0.3916, 0, 0.578]], "relaxed_in": "r²SCAN+rVV10", "before_relaxation": {"source": "a calculated one from the Alexandria database", "space_group": "C2/m", "cell": {"a": 17.101, "b": 4.994, "c": 12.304, "beta": 120.29}, "sites": [["Ba", "4i", 0.1857, 0, 0.2716], ["Ba", "4i", 0.4213, 0, 0.0975], ["Ge", "2a", 0, 0, 0], ["I", "4i", 0.2006, 0, 0.8091], ["I", "4i", 0.3834, 0, 0.592]]}}, "values": {"formation_energy_eV_per_atom": -1.641, "energy_above_hull_meV_per_atom": 18, "cohesive_energy_eV_per_atom": 3.73, "band_gap_eV": 0.47, "gap_is_direct": false, "least_direct_gap_eV": 0.5, "density_g_per_cm3": 4.46, "volume_Å3_per_atom": 46.74, "magnetic_order": "none", "formation_energy_with_spin_orbit_eV_per_atom": -1.63, "band_gap_with_spin_orbit_eV": 0.46, "least_direct_gap_with_spin_orbit_eV": 0.49, "dimensions_of_bonding": 3, "is_polar": false, "nearest_neighbours_Å": {"Ba–Ge": 3.2, "Ba–I": 3.5}, "neighbours": {"Ba1": "1 Ge at 3.20 Å and 5 I (2 at 3.50, 2 at 3.54 and 1 at 3.59 Å)", "Ba2": "2 Ge at 3.30 Å and 4 I (1 at 3.58, 1 at 3.61 and 2 at 3.66 Å)", "Ge": "6 Ba (2 at 3.20 and 4 at 3.30 Å) [octahedron, angles 83 to 97°]", "I1": "5 Ba (2 at 3.54, 1 at 3.61 and 2 at 3.66 Å)", "I2": "4 Ba (2 at 3.50, 1 at 3.58 and 1 at 3.59 Å)"}, "lowest_mixture_of_other_formulas": [{"formula": "Ba3GeI2", "space_group": "Fddd", "share_of_atoms": 0.667, "formation_energy_eV_per_atom": -1.441, "structure_is_from": "the Materials Project"}, {"formula": "BaI2", "space_group": "Pnma", "share_of_atoms": 0.333, "formation_energy_eV_per_atom": -2.096, "structure_is_from": "the Materials Project"}], "energy_above_that_mixture_meV_per_atom": 18}, "notes_on_the_results": {"notes": ["With a gap as narrow as this crystal's, r²SCAN+rVV10 can put the wrong valley lowest, as it does in Ge.", "Through its 5 I, Ba1 shares edges with 5 Ba, and corners with 7 Ba (Ba–I–Ba 80 to 177°). Through its 4 I, Ba2 shares edges with 3 Ba, and corners with 9 Ba (Ba–I–Ba 80 to 177°). That count leaves out Ge.", "No moments survive from a start with parallel spins.", "The band gap is indirect, from Γ to the zone-boundary point k = (1, 0, 0). The least direct gap lies at the zone-boundary point k = (1, 0, 0). Here k is in the reciprocal axes of the conventional cell.", "Spin–orbit coupling changes the gap by at most a third, and on average narrows the direct gaps by under a third of the least one, so the bands are taken not to be inverted by it.", "In r²SCAN+rVV10, a gap as narrow as this crystal's is often half the real one, or less."], "on_the_method": {"known_error": "On compounds with a large volume per atom in our tests, it missed measured formation enthalpies by 0.06 eV per atom and volumes by 1.7% on average. Its competing phases and elements may have used any of our builds. Put on one zero, their energies agreed within 0.13 meV per atom in nine of ten, but about one magnetic run in fifty ended in another state."}}, "run_times": {"relaxation_and_ground_state": ["The learned potential PET-MAD, first guess at the structure, which DFT may not use (9 atoms): 12 s on 4 vCPUs (AMD EPYC).", "Our DFT code, r²SCAN+rVV10 single point, 2 runs (9 atoms): 14 s (30 k-points) and 23 s (24 k-points, spin-polarised) on 4 vCPUs (Intel Xeon).", "Our DFT code, r²SCAN+rVV10 relaxation, 2 runs (9 atoms): 12 s (108 k-points, 2 steps) and 13 s (48 k-points, 7 steps) on 16 vCPUs (Intel Xeon).", "Our DFT code, r²SCAN+rVV10 single point with band energies (9 atoms, 54 k-points, bands at 106 k-points): 16 s on 16 vCPUs (Intel Xeon).", "Our DFT code, r²SCAN+rVV10 single point with band energies (9 atoms, 54 k-points, bands at 10 k-points): 24 s on 4 vCPUs (Intel Xeon).", "Our DFT code, r²SCAN+rVV10+SOC single point with band energies, 2 runs (9 atoms, 30 k-points): 9 s (bands at 11 k-points) and 16 s (with a search for the band edges over many further k-points) on 16 vCPUs (AMD EPYC).", "Together these used 22 vCPU-minutes."]}}